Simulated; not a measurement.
{"formula": "Ca4SbAsO", "space_group": "I4mm", "property": "surface energy and band edges", "of": {"face": "(1 0 3)", "terminations": ["half a plane of Ca, with Ca at 0.13 Å and Sb at 1.42 Å beneath it as cut", "half a plane of Ca, with Ca at 0.09 Å and As at 1.45 Å beneath it as cut"]}, "method": {"name": "r²SCAN on a slab", "program": "dft"}, "notes": ["The cut leaves half of one plane on each side, and a face that ends in a whole plane can have very different values.", "The slab's two sides differ, so its energy and stress are their means, and any pair of numbers is in the order of the terminations.", "The slab is bare and stoichiometric. A learned potential (PET-OMat) chose its cut.", "The values leave out spin–orbit coupling.", "The remaining notes are on the crystal's structure and ground state.", "The gap in r²SCAN is typically 20 to 30% too narrow, by our tests.", "With spin–orbit coupling a gap in r²SCAN is usually too narrow, so it needn't be nearer the real one than the gap without."], "caution": "Some of these results are doubtful; see the notes after them.", "values": {"mean_surface_energy_J_per_m2": null, "ionisation_energy_eV": null, "electron_affinity_eV": null}, "structure": {"cell": {"a": 4.594, "c": 16.121}, "sites": [["Ca", "2a", 0, 0, 0], ["Ca", "2a", 0, 0, 0.3458], ["Ca", "4b", 0, 0.5, 0.1581], ["Sb", "2a", 0, 0, 0.8026], ["As", "2a", 0, 0, 0.5286], ["O", "2a", 0, 0, 0.1462]], "relaxed_in": "r²SCAN", "starting_structure": "a calculated one, made by putting other elements into a structure from the Materials Project or the Crystallography Open Database and relaxing it with the learned potential PET-OMat", "slab": {"atoms": 84, "thickness_A": 21.0, "surface_cell": {"a": 9.19, "b": 10.85, "gamma": 102.2}}}, "ground_state": {"method": "r²SCAN", "program": "dft", "energy_above_hull_meV_per_atom": 1, "magnetic_order": "none"}, "notes_on_the_results": {"notes": ["As cut, the slab has an electric field inside, from a polar cut or from charge that passes between its sides, and it wasn't relaxed. Another termination of this face needn't have one. Such a field tilts a slab's levels, and makes its energy depend on its thickness. So its figures are unreliable, and none is given as a value.", "The cut breaks 11.3 Ca–Sb (3.18 to 3.32 Å), 6.2 Ca–As (3.10 to 3.28 Å) and 5.1 Ca–O (2.30 to 3.22 Å) bonds per nm², for the two new faces together."], "on_the_method": {"known_error": "None applies, since it gives no value."}}, "run_times": {"this_property": ["The learned potential PET-OMat, first guess at the structure, which DFT may not use (7 atoms): 12 s on 4 vCPUs (AMD EPYC).", "The learned potential PET-OMat, screening and relaxations of candidate slabs, 4 runs (at most 128 atoms): from 38 s (1 face) to 3.5 min (13 faces) on 16 vCPUs, summing to 5.5 min.", "r²SCAN single point, 11 runs: from 13 s (7 atoms, 75 k-points) to 3.7 min (7 atoms, 1,260 k-points) on 4 vCPUs (Intel Xeon), summing to 14 min.", "r²SCAN single point, 16 runs: from 18 s (21 atoms, 144 k-points, cell with vacuum) to 16 min (84 atoms, 48 k-points, cell with vacuum) on 16 vCPUs, summing to 53 min.", "r²SCAN relaxation in a fixed cell, 4 runs (cell with vacuum): from 22 s (28 atoms, 6 k-points, 5 steps) to 3.4 min (84 atoms, 4 k-points, 7 steps) on 16 vCPUs, summing to 5.6 min.", "r²SCAN single point with band energies, 2 runs (cell with vacuum): 2.6 min (42 atoms, 12 k-points, bands at 20 k-points) and 6.5 min (84 atoms, 10 k-points, bands at 18 k-points) on 16 vCPUs (Intel Xeon).", "r²SCAN single point with band energies (7 atoms, 75 k-points, bands at 1 k-point): 9 s on 4 vCPUs (Intel Xeon).", "HSE06 single point with band energies (7 atoms, 75 k-points, bands at 2 k-points): 12 s on 16 vCPUs (AMD EPYC).", "HSE06 single point, 2 runs (cell with vacuum): 73 s (56 atoms, 3 k-points) and 76 s (28 atoms, 4 k-points) on 16 vCPUs.", "Together these used 21 vCPU-hours.", "These runs were for 6 cuts of its faces together."]}}